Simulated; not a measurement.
{"formula": "Nb2Cr4Si3C3", "space_group": "C2/c", "property": "electric field gradients and quadrupole couplings", "method": {"name": "r²SCAN", "program": "dft", "known_error": "In our tests on 74 crystals, none a known magnet or with a U, 83 quadrupole couplings lay typically 10% from the measured ones, but small ones can be far off, and in four salts with nearly degenerate d orbitals Fe's Mössbauer splittings were mostly 1.6 to 3 times too large."}, "notes": ["The gradients are for atoms at rest. Vzz is the tensor's principal value of largest size. A coupling is the size of eQVzz/h, for the isotope's tabulated quadrupole moment Q (Stone, IAEA, INDC(NDS)-0833, 2021). A site's number counts its element's sites in the structure's order.", "The gradients are those of the magnetic state, whose order, uneven filling of the orbitals or slight distortion can give a site a gradient or an asymmetry that the structure's symmetry forbids. Where it makes a site's atoms differ, the largest is given. An NQR line leaves out the hyperfine field of that order, which would split it.", "The remaining notes are on the crystal's structure and ground state.", "r²SCAN puts the magnetic metals Cr, Fe and Co too low in energy beside many of their compounds, so one that has been made can seem unstable, most of all where that element is among its competing phases.", "r²SCAN can give a metal moments that are too large, or that the real one lacks, and can choose the wrong order."], "caution": "Some of these results are doubtful; see the notes after them.", "values": {"sites": {"Nb": {"Vzz_1e21_V_per_m2": -4.53, "asymmetry": 0.28, "Vzz_axis": "at 55° to its shortest bond (to C)", "isotope": "93Nb", "quadrupole_coupling_size_MHz": 35.0, "highest_NQR_line_MHz": 5.8}, "Cr1": {"Vzz_1e21_V_per_m2": -3.08, "asymmetry": 0.23, "isotope": "53Cr", "quadrupole_coupling_size_MHz": 11.2, "highest_NQR_line_MHz": 5.64}, "Cr2": {"Vzz_1e21_V_per_m2": -3.11, "asymmetry": 0.18, "isotope": "53Cr", "quadrupole_coupling_size_MHz": 11.3, "highest_NQR_line_MHz": 5.67}, "Si1": {"Vzz_1e21_V_per_m2": -5.6, "asymmetry": 0.19}, "Si2": {"Vzz_1e21_V_per_m2": -5.65, "asymmetry": 0.16}, "C1": {"Vzz_1e21_V_per_m2": 0.71, "asymmetry": 0.22}, "C2": {"Vzz_1e21_V_per_m2": 0.55, "asymmetry": 0.85}}}, "structure": {"cell": {"a": 8.792, "b": 5.065, "c": 12.499, "beta": 103.65}, "sites": [["Nb", "8f", 0.044, 0.0824, 0.8842], ["Cr", "8f", 0.111, 0.4124, 0.084], ["Cr", "8f", 0.2242, 0.4172, 0.416], ["Si", "4e", 0, 0.4702, 0.25], ["Si", "8f", 0.2215, 0.1355, 0.2494], ["C", "4c", 0.25, 0.25, 0], ["C", "8f", 0.0835, 0.2504, 0.5001]], "relaxed_in": "r²SCAN", "starting_structure": "a calculated one from the Open Quantum Materials Database"}, "ground_state": {"method": "r²SCAN", "program": "dft", "energy_above_hull_meV_per_atom": 82, "magnetic_order": "antiferromagnetic"}, "notes_on_the_results": {"notes": ["By Löwdin's projections, Nb's d orbitals hold 4.18 electrons, and dxy + dx²−y² − (dxz + dyz)/2 − dz² is −0.16, with z along the axis of Vzz. These counts move charge from anions to cations, so they compare only between sites with like neighbours, and to about 0.03 electron. A positive imbalance makes Vzz more positive, but uneven p orbitals, which aren't counted, often outweigh it.", "At Cr1, Cr2, Si1, Si2, C1 and C2, a coarser mesh of k-points may change the gradient by up to a quarter, or by 0.04 × 10²¹ V/m² where it is small.", "Where the asymmetry is near 1, Vzz's sign and axis say little."]}, "run_times": {"this_property": ["r²SCAN single point with electric field gradients, 2 runs (24 atoms, spin-polarised): 4.6 min (405 k-points) and 5.6 min (735 k-points) on 16 vCPUs (Intel Xeon).", "r²SCAN single point (24 atoms, 405 k-points, spin-polarised): 5.1 min on 16 vCPUs (Intel Xeon).", "Together these used 4.1 vCPU-hours."]}}